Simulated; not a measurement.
{"formula": "Ru5Pt", "space_group": "Amm2", "property": "Bader charges", "method": {"name": "r²SCAN, with Bader's analysis of the density", "program": "our DFT code", "known_error": "In our tests on over 100 crystals, our DFT code's and VASP's mean charges of an element differed by 0.01 e in the median, and by about 0.3 e at most, in perchlorates, where our DFT code's match a calculation with all the electrons."}, "notes": ["Sites are numbered by element in the order of the structure's list, and are given only where an element's atoms differ by 0.05 e or more.", "A Bader charge is not an oxidation state: in a salt it's usually smaller, and in an alloy it also counts how the atoms share the space.", "Our own script averages the atoms' charges, and gives any maximum of the density on a bond between two like atoms of a non-metal or metalloid to those atoms.", "Electrons between the atoms, as in an electride, count as an atom's unless the density has a maximum there.", "The values leave out spin–orbit coupling."], "structure": {"cell": {"a": 4.304, "b": 2.714, "c": 14.152}, "sites": [["Ru", "2a", 0, 0, 0], ["Ru", "2a", 0, 0, 0.3286], ["Ru", "2a", 0, 0, 0.6647], ["Ru", "2b", 0.5, 0, 0.1122], ["Ru", "2b", 0.5, 0, 0.7707], ["Pt", "2b", 0.5, 0, 0.4414]], "relaxed_in": "r²SCAN", "starting_structure": "a calculated one from the Alexandria database"}, "values": {"mean_charges_e": {"Ru": 0.09, "Pt": -0.46}, "charges_of_unlike_sites_e": {"Ru1": 0.16, "Ru2": 0.08, "Ru3": 0.03, "Ru4": 0.09, "Ru5": 0.1}, "mean_basin_volumes_Å3": {"Ru": 13.4, "Pt": 15.6}}, "ground_state": {"method": "r²SCAN", "program": "our DFT code", "energy_above_hull_meV_per_atom": 20, "magnetic_order": "none"}, "run_times": {"this_property": ["Our DFT code, r²SCAN single point with Bader charges (6 atoms, 1,080 k-points): 64 s on 4 vCPUs (Intel Xeon)."]}}